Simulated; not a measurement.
{"series": "Capture at the levels of P_O in α-quartz SiO₂", "what_changes": "the charge", "about": "These values are gathered from the members' own records, and the series may have further members that aren't given here. A pair of members is compared in the methods that have both. The methods disagree on it if two put it in opposite orders, each by more than any stated margin, and it's otherwise too close to tell if one is within that margin. Signs are counted likewise. A percentage is null where the mean size is within the margin. Agreement between methods doesn't show that they're right.", "quantities": [{"quantity": "the level above the valence band, in eV", "methods_and_checks": ["DFT, in supercells of 120 to 224 sites, with the screened hybrid HSE06, r²SCAN with 1/ε∞ of exact exchange (DD-r²SCAN), the middle-range hybrid HISS and plain r²SCAN. Each has its own band edges and its own curves, along the line between the two charges' minima. A small v is a vacancy. HSE06's levels passed their lab check, missing 55 measured ones, mostly in Si, Ge and GaN, by 0.13 eV on average (10% of the gap), while HISS's and r²SCAN's failed it. HSE06's differences within a host missed by 0.14 eV, nearly their own mean size, its only three in oxides were about 0.4 eV too shallow, and no gate oxide or silicon nitride was checked."], "members": [{"member": "(+5/+4)", "note": "Its own record has further notes. In P_O(+5), P has left its site. In P_O(+4), P has left its site.", "HSE06": 1.32, "DD-r²SCAN": 2.72, "HISS": 1.92, "r²SCAN": 0.08}, {"member": "(+3/+2)", "note": "+3 is never the stable charge. Its own record has further notes. In P_O(+3), P has left its site. In P_O(+2), P has left its site.", "HSE06": 1.27, "DD-r²SCAN": 2.69, "HISS": 1.83}, {"member": "(+1/0)", "note": "Its own record has further notes.", "HSE06": 2.25, "DD-r²SCAN": 3.97, "HISS": 2.96, "r²SCAN": 1.44}, {"member": "(0/-1)", "note": "Its own record has further notes.", "HSE06": 4.92, "DD-r²SCAN": 6.75, "HISS": 5.72, "r²SCAN": 4.06}]}, {"quantity": "the mean of the two charges' relaxation energies, in eV", "methods_and_checks": ["DFT, in supercells of 120 to 224 sites, with the screened hybrid HSE06, r²SCAN with 1/ε∞ of exact exchange (DD-r²SCAN), the middle-range hybrid HISS and plain r²SCAN. Each has its own band edges and its own curves, along the line between the two charges' minima. A small v is a vacancy. These missed their lab check: 20 in HSE06, mostly in GaN, were too large by 0.17 eV on average (53% of their mean), as an offset and not a factor, though changes within a host were good to 28%."], "members": [{"member": "(+5/+4)", "note": "Its own record has further notes. In P_O(+5), P has left its site. In P_O(+4), P has left its site.", "HSE06": 2.36, "DD-r²SCAN": 2.59, "HISS": 2.55, "r²SCAN": 2.22}, {"member": "(+3/+2)", "note": "+3 is never the stable charge. Its own record has further notes. In P_O(+3), P has left its site. In P_O(+2), P has left its site.", "HSE06": 2.32, "DD-r²SCAN": 2.53, "HISS": 2.49, "r²SCAN": 2.14}, {"member": "(+1/0)", "note": "Its own record has further notes.", "HSE06": 1.25, "DD-r²SCAN": 1.33, "HISS": 1.32, "r²SCAN": 1.17}, {"member": "(0/-1)", "note": "Its own record has further notes.", "DD-r²SCAN": 1.03, "HISS": 1.03, "r²SCAN": 0.98}]}, {"quantity": "the classical barrier to capturing a hole, in eV, where the level is in the gap and the curves give one under 2.5", "methods_and_checks": ["DFT, in supercells of 120 to 224 sites, with the screened hybrid HSE06, r²SCAN with 1/ε∞ of exact exchange (DD-r²SCAN), the middle-range hybrid HISS and plain r²SCAN. Each has its own band edges and its own curves, along the line between the two charges' minima. A small v is a vacancy. These missed their lab check: half of 16 in HSE06 were 0.12 to 2.3 eV where the measured activation energy is under 0.09, so a high one doesn't show that the real capture is slow."], "members": [{"member": "(+5/+4)", "note": "Its own record has further notes. In P_O(+5), P has left its site. In P_O(+4), P has left its site.", "HSE06": 0.06, "HISS": 0.0}, {"member": "(+3/+2)", "note": "+3 is never the stable charge. Its own record has further notes. In P_O(+3), P has left its site. In P_O(+2), P has left its site.", "HISS": 0.04}, {"member": "(+1/0)", "note": "Its own record has further notes.", "r²SCAN": 0.03}, {"member": "(0/-1)", "note": "Its own record has further notes. HSE06's is over 2.5."}]}]}